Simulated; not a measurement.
{"property": "formation energy and charge levels of a defect in a 2D semiconductor or insulator", "host": "monolayer MoSi₂N₄ (MoSi₂N₄ type (α₁))", "formula": "MoSi2N4", "defect": "P on an outer site of N", "symbol": "P_N", "series": ["Atoms on an outer site of N, in monolayer MoSi₂N₄, with what is put in changing", "Monolayers with P on the site of an anion, with the host changing"], "method": "Plane-wave PAW DFT in our DFT code, on a free-standing monolayer that repeats only in its plane, with no symmetry and no vibrations. r²SCAN+rVV10 made 61 rough relaxations in a cell of 112 sites at one k-point, from different sites, remade bonds, random moves and net spins, and from the lowest neutral shapes among 120 relaxations in a learned potential. The search had no starts from the learned potential PET-MAD. In 3,051 other cases its starts gave a neutral form over 0.1 eV (4% of a typical gap) below the other first starts' in 1.0%, and such a form of another defect in 2.4%. That test covered only neutral states. r²SCAN+rVV10 relaxed the lowest few at each charge in the main cell of 252 sites at Γ, and HSE06, which has no dispersion here, relaxed the lowest few of those, and each charge's shape at the next. r²SCAN+rVV10 also tried HSE06's lowest. rev-vdW-DF2 relaxed only r²SCAN+rVV10's lowest, or failing that HSE06's. Each of these three functionals has its own lattice, which is held. Forces were brought under 0.025 eV/Å. The charges from −2 to +2 were tried. The screened hybrid is a single point on HSE06's structure. It is r²SCAN with a share of exact exchange that follows the sheet's calculated screening, from 10% at short range to 100% at long range. Spin–orbit coupling is only in the values that name it, which are single points with any moment along the normal. Each listed charge's lowest state in the main cell was tested by our DFT code's search for lower electronic states. A charged cell is corrected to a lone defect by our own form of the dielectric-slab correction (after Komsa and others, Phys. Rev. X 4, 031044), with r²SCAN+rVV10's static polarisabilities and the far atoms' potentials.", "lab_check_and_known_error": "This kind missed its lab check for levels, sites and ionisation energies, and passed it for the type of doping. The levels were measured by tunnelling in Mo and W dichalcogenides on substrates, while these sheets are free, and are themselves uncertain by 0.1 to 0.35 eV. With spin–orbit shifts added, HSE06's one-electron levels missed 21 measured depths by 0.30 eV on average (14% of the gap, against a mark of 10%), mostly by being shallower, and ordered 87% of clearly different pairs rightly. Its charge transition levels missed 12 by 0.29 eV (15%), the screened hybrid's by 0.27 (14%), and both ordered only 55% rightly. HSE06 had the measured type of doping in 24 of 26 cases, and the site, shape or spin in 10 of 14, some of them measured on thicker crystals, and two hosts' ionisation energies missed by 3% on average. Before doubtful measurements were set aside those were 25 of 29, 10 of 15 and, for three hosts, 6%. No formation energy was checked against a measurement. In r²SCAN+rVV10, and mostly in Mo and W dichalcogenides, a cell about twice as large moved formation energies and levels by 0.02 eV on average (under 1% of the mean energy or gap), though a shallow carrier's can move by 0.2. In that functional VASP repeated 49 formation energies to 0.02 eV on average (0.7% of their mean size), and 99 levels to under 0.01 eV (0.3% of the gap). In 59 cases from across this kind, a search with three times the starts found an HSE06 state that was over 0.1 eV lower (4% of a typical gap) at 10 of 195 charges, by up to 0.85 eV, though at none in a Mo or W dichalcogenide.", "definitions": "A defect counts as named while its guests stay near their sites and no other atom leaves its own by most of a bond. Other defects of the same atoms, such as swaps, weren't searched in full. Charge transition levels are thermodynamic, between the lowest shapes and spins found at each charge, and include the weakly screened energy of charging a sheet in vacuum. Of the band gaps, only the screened hybrid's and G₀W₀'s have that energy too, so a level just beyond another method's edge (a negative depth) can be inside a free sheet's gap. The screened hybrid's depths can be a few tenths of an eV too large, as its gap is mostly wider than G₀W₀'s and lacks spin–orbit coupling. A substrate or a dielectric would narrow the gap, and make donors and acceptors shallower. A carrier spreads over the cell if its mean weight on the outer half of the atoms is over 60% of that on all. A charge that is only such a carrier isn't counted, and a method that doesn't hold a charge has no value for its levels. A defect that is positive at mid-gap acts as a donor, and one that is negative as an acceptor, while a neutral one may still be a deep trap. There two charges are given where a level lies within 0.1 eV, and a neutral defect's spread carrier counts as given up. The screening length is 2π times the in-plane polarisability. One-electron levels are Kohn–Sham eigenvalues above that method's valence band, aligned by the far atoms with no charge correction. They're among the ten bands on either side of the last filled one, less those that spread over the cell. Without spin or spin–orbit coupling each holds two electrons. HSE06's solid reservoirs have r²SCAN+rVV10's cells, which are scaled to its own minimum unless they hold layers, chains or molecules. In a limit that is rich in one of the host's elements, the monolayer sets the other's, and no further compound is considered. A method in which the monolayer is unstable against its elements has no such limits. Heights count from the bent sheet, and nearest atoms are in Å from the defect's middle, with z along the normal. Moments are Hirshfeld's. A small v is a vacancy.", "notes": ["At the charge +2, r²SCAN+rVV10 didn't hold a further hole at the defect.", "At the charge +1, r²SCAN+rVV10 didn't hold a further hole at the defect.", "At the charge -1, r²SCAN+rVV10 didn't hold a further electron at the defect.", "At the charge -2, r²SCAN+rVV10 didn't hold a further electron at the defect."], "host_values": {"lattice_constants_Å": {"HSE06": [2.883], "r²SCAN+rVV10": [2.89], "rev-vdW-DF2": [2.903]}, "bonds_in_HSE06_Å": {"Si–N": [1.73, 1.74], "Mo–N": [2.07]}, "band_gap_eV": {"HSE06": 2.28, "screened hybrid": 2.85, "r²SCAN+rVV10": 1.9, "rev-vdW-DF2": 1.77, "r²SCAN+rVV10 with spin–orbit coupling": 1.9, "G₀W₀ from r²SCAN, on HSE06's structure": 2.65}, "valence_band_from_the_vacuum_eV": {"HSE06": -5.79, "screened hybrid": -6.03, "r²SCAN+rVV10": -5.47, "rev-vdW-DF2": -5.58, "r²SCAN+rVV10 with spin–orbit coupling": -5.47}, "static_screening_length_in_r²SCAN+rVV10_Å": 49.4, "formation_energy_eV_per_formula_unit": {"HSE06": -7.01, "r²SCAN+rVV10": -7.9, "rev-vdW-DF2": -7.17}}, "formation_energy_when_neutral_eV": {"from black P and N₂ gas": {"HSE06": 2.51, "r²SCAN+rVV10": 2.71, "rev-vdW-DF2": 2.48}}, "charge_with_the_Fermi_level_at_mid_gap": {"HSE06": "0", "screened hybrid": "0", "r²SCAN+rVV10": "0", "rev-vdW-DF2": "0"}, "charges_stable_within_the_gap": {"HSE06": [0], "screened hybrid": [0]}, "charge_transition_levels": [], "agreement_of_the_methods": "HSE06, r²SCAN+rVV10 and rev-vdW-DF2 agree on the sign of the formation energy from the elements, and span 0.23 eV, or 8% of the largest. HSE06, screened hybrid, r²SCAN+rVV10 and rev-vdW-DF2 agree on its charge at mid-gap.", "states": [{"charge": 0, "method": "HSE06", "net_spin_μB": 0, "structure": "One P lies 0.82 Å outwards from a site of N, with 3 Si at 2.18 Å.", "Bader_charges_e": ["P -1.80"], "one_electron_levels_in_the_gap_eV": {"HSE06": [], "r²SCAN+rVV10 with spin–orbit coupling": []}, "nearest_atoms": ["P 0.00 0.00 4.31", "Si 1.53 0.88 3.03", "Si -1.53 0.88 3.03", "Si 0.00 -1.76 3.03", "N -1.43 0.83 1.29", "N 0.00 -1.65 1.29", "N 1.43 0.83 1.29", "N -1.48 2.56 3.47", "N 2.96 0.00 3.47", "N 1.48 2.56 3.47", "N -1.48 -2.56 3.47", "N 1.48 -2.56 3.47", "N -2.96 0.00 3.47"]}], "run_times": ["r²SCAN+rVV10 single point in our DFT code (112 atoms): 21 s on 4 vCPUs (AMD EPYC).", "r²SCAN+rVV10 rough relaxations of the search, up to eight in turn, in our DFT code, 15 runs (112 atoms): 41 to 2,978 s each on 4 vCPUs (AMD EPYC 9755).", "relaxations with a learned potential, and not DFT (112 atoms): 7 s on one shared H100.", "r²SCAN+rVV10 single point in our DFT code, 3 runs (252 atoms): 46 to 103 s each on 16 vCPUs (AMD EPYC, AMD EPYC 9755).", "r²SCAN+rVV10 relaxation in our DFT code, 6 runs (252 atoms): 98 to 674 s each on 16 vCPUs (AMD EPYC 9755, Intel Xeon 6975P-C).", "HSE06 single point in our DFT code (252 atoms): 15 s on one H200.", "HSE06 relaxation in our DFT code (252 atoms): 14 s on one H100.", "HSE06 search for a lower electronic state in our DFT code (252 atoms): 66 s on one H100.", "r²SCAN+rVV10 search for a lower electronic state in our DFT code (252 atoms): 488 s on 16 vCPUs (Intel Xeon 6975P-C).", "screened hybrid single point in our DFT code (252 atoms): 31 s on one H200.", "screened hybrid single point with a search for a lower electronic state in our DFT code (252 atoms): 52 s on one H100.", "rev-vdW-DF2 single point in our DFT code (252 atoms): 52 s on 16 vCPUs (AMD EPYC).", "rev-vdW-DF2 relaxation with a search for a lower electronic state in our DFT code (252 atoms): 176 s on 16 vCPUs (AMD EPYC 9755).", "r²SCAN+rVV10 spin–orbit single point in our DFT code (252 atoms): 25 s on one H200.", "r²SCAN+rVV10 spin–orbit single point with a search for a lower electronic state in our DFT code (252 atoms): 32 s on one H100."]}